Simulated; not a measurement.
{"formula": "BaScBSe4", "space_group": "P2_1/m", "property": "electric field gradients and quadrupole couplings", "method": {"name": "r²SCAN", "program": "dft", "known_error": "In our tests on 74 crystals, 83 quadrupole couplings of various elements lay typically 10% from the measured ones, and within 25% four times in five, though small ones can be far off."}, "notes": ["The gradients are for atoms at rest. Vzz is the tensor's principal value of largest size. A coupling is the size of eQVzz/h, for the isotope's tabulated quadrupole moment Q (Stone, IAEA, INDC(NDS)-0833, 2021). A site's number counts its element's sites in the structure's order.", "The remaining notes are on the crystal's structure and ground state.", "The gap in r²SCAN is typically 20 to 30% too narrow, by our tests."], "caution": "Some of these results are doubtful; see the notes after them.", "structure": {"cell": {"a": 6.288, "b": 6.702, "c": 8.496, "beta": 108.19}, "sites": [["Ba", "2e", 0.2374, 0.25, 0.4339], ["Sc", "2e", 0.2676, 0.25, 0.9458], ["B", "2e", 0.7139, 0.25, 0.8271], ["Se", "2e", 0.9008, 0.25, 0.6615], ["Se", "2e", 0.9251, 0.25, 0.0651], ["Se", "4f", 0.4979, 0.506, 0.2108]], "relaxed_in": "r²SCAN", "starting_structure": "a calculated one from the Alexandria database"}, "values": {"sites": {"Ba": {"Vzz_1e21_V_per_m2": 6.29, "asymmetry": 0.46, "isotope": "137Ba", "quadrupole_coupling_size_MHz": 35.9, "highest_NQR_line_MHz": 18.6}, "Sc": {"Vzz_1e21_V_per_m2": -3.03, "asymmetry": 0.87, "isotope": "45Sc", "quadrupole_coupling_size_MHz": 16.1, "highest_NQR_line_MHz": 3.17}, "B": {"Vzz_1e21_V_per_m2": 0.27, "asymmetry": 0.27, "Vzz_axis": "towards a neighbouring Se", "isotope": "11B", "quadrupole_coupling_size_MHz": 0.264, "highest_NQR_line_MHz": 0.133}, "Se1": {"Vzz_1e21_V_per_m2": 20.0, "asymmetry": 0.39}, "Se2": {"Vzz_1e21_V_per_m2": 19.8, "asymmetry": 0.27}, "Se3": {"Vzz_1e21_V_per_m2": 17.5, "asymmetry": 0.14}}}, "ground_state": {"method": "r²SCAN", "program": "dft", "energy_above_hull_meV_per_atom": 85, "magnetic_order": "none"}, "notes_on_the_results": {"notes": ["By Löwdin's projections, B's p orbital along the axis of Vzz holds 0.77 electrons, and the two across it 0.79 each on average. These counts move charge from anions to cations, so they compare only between sites with like neighbours, and to about 0.03 electron. In our tests an imbalance of under 0.2 electron followed the gradient poorly.", "Where the asymmetry is near 1, Vzz's sign and axis say little."]}, "run_times": {"this_property": ["r²SCAN single point with electric field gradients (14 atoms, 120 k-points): 10 s on 16 vCPUs (AMD EPYC).", "r²SCAN single point (14 atoms, 120 k-points): 12 s on 16 vCPUs (AMD EPYC).", "Together these used 5.9 vCPU-minutes."]}}